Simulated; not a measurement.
{"formula": "HgCdAsBr", "space_group": "Pmma", "property": "refractive index and optical absorption", "method": {"name": "r²SCAN+rVV10 by independent particles, moved to HSE06's gap, without excitons, local fields, phonons or spin–orbit coupling", "program": "dft", "known_error": "In our tests on 54 crystals with direct gaps over 1.2 eV, it missed the refractive index measured below the gap by 3% on average, while Abbe numbers were about a quarter too high, and absorption near the edge was often only half the measured."}, "notes": ["Local fields would lower the index and the absorption most for light polarised perpendicular to its layers. In our tests on four layered semiconductors, that index less the one within the layers was 0.2 to 0.6 too high, so a large birefringence may be half the real one, and a small one many times too small or of the wrong sign. If p, d or f levels of Hg form a band edge, spin–orbit coupling mixes them, which can brighten a weak or forbidden transition, though not one that parity forbids, and can shrink the spread between polarisations.", "The onsets share the error of HSE06's gap. In our tests on 150 semiconductors to which it gave 1 to 4 eV, HSE06 missed the measured gap by 0.3 eV on average, and was up to about 1 eV too narrow in ionic ones.", "The remaining notes are on the crystal's structure and ground state.", "The gap in r²SCAN+rVV10 is typically 20 to 30% too narrow, by our tests."], "caution": "Some of these results are doubtful; see the notes after them.", "structure": {"cell": {"a": 10.923, "b": 4.72, "c": 9.442}, "sites": [["Hg", "2a", 0, 0, 0], ["Hg", "2e", 0.25, 0, 0.2679], ["Cd", "4j", 0.0747, 0.5, 0.7146], ["As", "4i", 0.0215, 0, 0.2652], ["Br", "2f", 0.25, 0.5, 0.5108], ["Br", "2f", 0.25, 0.5, 0.9325]], "relaxed_in": "r²SCAN+rVV10", "starting_structure": "a calculated one from the Materials Project"}, "values": {"refractive_index_at_long_wavelengths": 2.52, "electronic_permittivity": 6.37, "refractive_index_at_589_nm": 2.82, "refractive_index_at_589_nm_by_polarisation": {"along a": 2.85, "along b": 2.89, "along c": 2.72}, "birefringence_at_long_wavelengths": 0.075, "birefringence_at_589_nm": 0.172, "abbe_number": null, "onset_of_direct_absorption_at_1_per_μm_eV": 2.34, "onset_above_band_gap_eV": 0.33, "onset_of_direct_absorption_at_10_per_μm_eV": 2.85, "direct_absorption_at_589_nm_per_μm": 0.02, "efficiency_of_an_ideal_solar_cell_0.5_μm_thick_by_direct_absorption_percent": 13.3}, "ground_state": {"method": "r²SCAN+rVV10", "program": "dft", "energy_above_hull_meV_per_atom": 27, "magnetic_order": "none"}, "notes_on_the_results": {"notes": ["Every transition is moved up by 0.48 eV, which makes the least direct gap 2.02 eV, as in HSE06. That is also its band gap, to within 0.02 eV.", "The transition across r²SCAN+rVV10's least direct gap, at Γ, is forbidden or nearly so: its Kane energy 2|p|²/m is under 0.01 eV. The first transition at that point whose mean Kane energy is 1 eV or more lies 0.28 eV higher.", "Direct absorption that is under 1 per μm, but can still matter in a thick piece, begins at the least direct gap of 2.02 eV.", "Some polarisation reaches 1 per μm at 2.30 eV, and at 2.49 eV all of them do, a spread of 0.19 eV. By axis, it is first reached at 2.49 eV along a, 2.30 eV along b and 2.48 eV along c.", "Up to 9 eV, the mean ε₂, smoothed by 0.1 eV, has a peak of 9.9 at 4.2 eV.", "Light of 589 nm lies above the direct gap, so the index there is the real part of a complex one, which we haven't tested and which can change fast with the wavelength. The mean index rises by 0.3613 from 656 to 486 nm, for an Abbe number of 5.1, which doesn't count, since the crystal absorbs at or near those wavelengths.", "Sunlight (AM1.5G) offers 14.4 mA/cm² above the band gap of 2.01 eV, of which a film 500 nm thick on a mirror, with no reflection at its front, absorbs 8.6. With only the radiative loss of a perfect absorber with that gap, a film's efficiency would be 13.3%."]}, "run_times": {"this_property": ["HSE06 single point with band energies (16 atoms, 45 k-points, bands at 6 k-points): 37 s on 32 vCPUs (AMD EPYC).", "r²SCAN+rVV10 single point with independent-particle optics (16 atoms, 40 k-points, 20-point k-mesh for the optics, 209 bands, k·p interpolation between the k-points): 2.5 min on 4 vCPUs (AMD EPYC).", "r²SCAN+rVV10 single point with independent-particle optics (16 atoms, 40 k-points, 1 k-point for the optics, 31 empty bands): 51 s on 4 vCPUs (AMD EPYC).", "Together these used 33 vCPU-minutes."]}}